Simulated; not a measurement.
{"formula": "RbSc(SO4)2", "space_group": "P-3m1", "property": "Bader charges", "method": {"name": "r²SCAN, with Bader's analysis of the density", "program": "our DFT code", "known_error": "In our tests on over 100 crystals, our DFT code's and VASP's mean charges of an element differed by 0.01 e in the median, and by about 0.3 e at most, in perchlorates, where our DFT code's match a calculation with all the electrons."}, "notes": ["A Bader charge is not an oxidation state: in a salt it's usually smaller, and in an alloy it also counts how the atoms share the space.", "Our own script averages the atoms' charges, and gives any maximum of the density on a bond between two like atoms of a non-metal or metalloid to those atoms.", "The remaining notes are on the crystal's structure and ground state.", "The gap in r²SCAN is typically 20 to 30% too narrow, by our tests."], "structure": {"cell": {"a": 5.261, "c": 7.979}, "sites": [["Rb", "1a", 0, 0, 0], ["Sc", "1b", 0, 0, 0.5], ["S", "2d", "1/3", "2/3", 0.2777], ["O", "2d", "1/3", "2/3", 0.0965], ["O", "6i", 0.1809, 0.8191, 0.343]], "relaxed_in": "r²SCAN", "starting_structure": "a calculated one from the Materials Cloud three-dimensional crystals database, as copied in the data set Massive Atomic Diversity"}, "values": {"mean_charges_e": {"Rb": 0.92, "Sc": 2.24, "S": 4.14, "O": -1.43}, "mean_basin_volumes_Å3": {"Rb": 26.6, "Sc": 8.3, "S": 3.5, "O": 16.9}}, "ground_state": {"method": "r²SCAN", "program": "our DFT code", "energy_above_hull_meV_per_atom": 10, "magnetic_order": "none"}, "notes_on_the_results": {"notes": ["The basins leave out 7% of the cell, where the density is under 0.001 electrons per bohr³.", "The remaining notes are on the crystal's structure and ground state.", "The crystal lies 10 meV per atom above another structure of this formula, one from OQMD in space group P-3."]}, "run_times": {"this_property": ["Our DFT code, r²SCAN single point with Bader charges (12 atoms, 240 k-points): 22 s on 4 vCPUs (AMD EPYC)."]}}